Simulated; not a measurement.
{"material": "amorphous As₁₅Ge₁₃Se₇₂", "family": "infrared chalcogenide glasses", "design": {"base": "Se", "second": "As", "second_percent": 15, "third": "Ge", "third_percent": 13, "fourth": null, "fourth_percent": 0}, "nominal_atomic_percent": {"As": 15.0, "Ge": 13.0, "Se": 72.0}, "method": "One cell of this glass, which learned potentials quenched from the melt and DFT then relaxed. One cell's values scatter about the glass's. The melts were cooled under a load, which was chosen to bring six trial glasses near their measured densities. So fast a quench leaves more disorder than a real glass has, and the composition may really crystallise or unmix. VASP then calculated the cells in r²SCAN+rVV10 at one k-point, without spin. A cell counts as relaxed if no force is over 0.15 eV/Å. A learned potential proposes how the ions follow a strain or a field, and directions in which it slides are pinned. That can leave one cell's modulus a fifth too high. The moduli are Voigt's averages, an upper bound. Neighbours are counted within 0.4 Å of the sum of their covalent radii but not across four-membered rings, and their means are over the atoms. The mean bond length averages each kind of bond's median. The formation energy is from the elements' crystals and molecules, whose runs had their own cutoff and k-meshes, with no correction. The electrons' responses are plain r²SCAN's. The spectrum is of independent electrons on a finer mesh, with the empty bands raised by HSE06's shift. Tauc's line is fitted where α is 100,000 to 400,000 per cm. The index is at 1550 nm, from that spectrum alone. The index leaves out the defects' absorption, below the Tauc gap or under 0.25 eV in r²SCAN. A nearly gapless cell's index can be a fifth from the others'.", "check_against_measurements": {"summary": "Against measurements on chalcogenide films and glasses, this method's mean error, and its root-mean-square error in a change, were: density 3% low and 4% (32 cases, and 1 with no value); Young's modulus 14% low and 20% (32 cases); index 7% high and 11% (18 cases); dielectric constant κ 4% high and 24% (8 cases, and 2 with no value); Tauc gap 22% low and 29% (27 cases). Over amorphous materials of all sorts, they were 1% high and 2% for 50 bond lengths, and 1% high and 13% for 53 coordination numbers. Between like materials the Tauc gap did no better than predicting no change. There were too few cases to judge dielectric constant κ. No formation energy or thermal conductivity was compared.", "properties": {"density": {"bar": "met", "least_change_taken_as_resolved": "10%"}, "Young's modulus": {"bar": "missed, with an error in a change of 20%, against a bar of 13% and 44% for predicting no change", "least_change_taken_as_resolved": "22%"}, "refractive index": {"bar": "missed, with an error in a change of 11%, against a bar of 3.5% and 22% for predicting no change", "least_change_taken_as_resolved": "13%"}, "mean bond length": {"bar": "missed, with an error in a change of 2.7% among films, against a bar of 2% and 22% for predicting no change", "least_change_taken_as_resolved": "4%"}, "mean coordination number": {"bar": "missed, with an error in a change of 13% (15% among films), against a bar of 10% and 69% for predicting no change", "least_change_taken_as_resolved": "17%"}}, "failed": {"Tauc gap, between like materials": "an error in a change of 29%, against a bar of 9% and 24% for predicting no change"}}, "atoms_in_the_cell": {"As": 14, "Ge": 13, "Se": 70}, "density_g_per_cm3": 4.284, "youngs_modulus_gpa": 14.245, "mean_coordination": 2.412, "mean_bond_length_angstrom": 2.393, "formation_energy_ev_per_atom": -0.089, "bulk_modulus_gpa": 12.124, "shear_modulus_gpa": 5.461, "failures": [], "structure_from_the_learned_potential": {"cubic_cell_side_angstrom": 14.244, "positions_angstrom": {"As": [[1.149, 5.072, 5.894], [10.923, 2.919, 7.822], [4.705, 6.22, 5.202], [10.821, 4.257, 3.387], [12.63, 9.107, 4.869], [13.966, 5.207, 13.341], [7.975, 11.221, 11.813], [7.991, 7.047, 10.215], [0.378, 13.366, 7.928], [9.531, 2.56, 0.892], [7.262, 7.468, 3.071], [7.279, 7.25, 13.768], [10.556, 13.808, 6.576], [0.125, 8.985, 13.679]], "Ge": [[13.739, 9.956, 7.965], [12.415, 7.283, 10.718], [4.483, 2.834, 9.651], [12.874, 0.481, 14.148], [9.494, 13.497, 14.099], [13.243, 2.372, 5.34], [2.34, 4.211, 11.416], [5.657, 9.17, 10.267], [4.057, 13.187, 2.644], [5.349, 10.559, 3.512], [1.503, 12.459, 0.072], [13.206, 10.636, 1.809], [4.005, 13.431, 9.305]], "Se": [[8.903, 7.411, 1.28], [6.213, 9.723, 5.539], [3.093, 7.994, 5.48], [1.725, 13.232, 9.915], [10.648, 0.674, 8.707], [5.542, 2.044, 3.347], [9.226, 11.898, 7.295], [0.943, 11.315, 6.716], [3.573, 0.917, 3.905], [0.119, 13.568, 12.74], [4.822, 11.631, 7.942], [4.339, 1.118, 7.96], [1.684, 0.504, 6.46], [6.786, 3.523, 9.776], [8.518, 3.784, 2.732], [14.053, 2.131, 1.162], [7.693, 2.466, 7.93], [7.312, 13.335, 7.149], [11.931, 6.431, 12.858], [10.67, 5.72, 5.307], [8.992, 7.964, 12.25], [7.874, 0.909, 0.41], [11.059, 2.107, 4.445], [7.284, 13.508, 11.056], [11.601, 10.832, 3.542], [3.467, 13.732, 0.386], [0.489, 7.756, 8.076], [10.956, 7.624, 3.921], [2.506, 5.471, 0.694], [11.567, 9.664, 6.964], [5.002, 13.592, 11.456], [2.929, 6.159, 12.721], [2.093, 10.389, 13.364], [7.668, 6.092, 6.866], [3.379, 4.233, 5.5], [0.362, 12.532, 2.147], [8.497, 0.437, 5.581], [14.109, 0.201, 4.964], [11.499, 9.525, 10.554], [0.097, 3.996, 4.022], [7.386, 3.943, 6.047], [1.28, 6.98, 4.427], [5.854, 10.314, 12.339], [5.313, 3.03, 1.249], [8.261, 9.2, 4.493], [10.778, 4.053, 9.962], [12.441, 10.441, 13.844], [13.415, 10.814, 10.16], [3.079, 11.219, 3.529], [4.628, 5.261, 1.656], [5.643, 6.885, 10.86], [3.743, 9.835, 9.012], [9.334, 4.088, 13.279], [2.931, 4.581, 9.152], [13.349, 2.972, 7.624], [5.436, 6.582, 7.448], [7.701, 9.19, 9.049], [8.435, 11.412, 14.197], [12.611, 3.882, 0.589], [10.503, 13.697, 11.94], [11.471, 1.519, 12.502], [7.164, 4.861, 13.142], [6.344, 12.604, 2.816], [0.211, 8.62, 1.836], [0.035, 3.662, 11.551], [0.526, 7.422, 10.379], [5.524, 8.748, 1.975], [11.114, 6.207, 9.033], [11.337, 13.591, 1.36], [3.715, 2.316, 11.835]]}}, "structure_relaxed_by_dft": {"cubic_cell_side_angstrom": 14.286, "positions_angstrom": {"As": [[1.146, 5.111, 5.869], [10.87, 3.02, 7.824], [4.707, 6.173, 5.309], [10.704, 4.344, 3.368], [12.689, 9.227, 4.877], [14.003, 5.31, 13.564], [8.059, 11.358, 11.674], [7.991, 6.99, 10.387], [0.377, 13.35, 7.973], [9.566, 2.511, 0.849], [7.444, 7.375, 3.208], [7.321, 7.218, 13.888], [10.364, 13.975, 6.418], [0.241, 9.077, 13.711]], "Ge": [[13.615, 9.971, 7.964], [12.393, 7.317, 10.863], [4.408, 2.892, 9.632], [13.048, 0.503, 14.16], [9.662, 13.472, 14.066], [13.169, 2.44, 5.373], [2.345, 4.296, 11.506], [5.692, 9.206, 10.202], [4.234, 12.994, 2.733], [5.39, 10.321, 3.683], [1.715, 12.543, 0.105], [13.417, 10.803, 1.83], [4.08, 13.498, 9.232]], "Se": [[8.976, 7.456, 1.323], [6.384, 9.514, 5.684], [3.071, 7.898, 5.789], [1.824, 13.156, 9.886], [10.57, 0.744, 8.605], [5.665, 1.846, 3.281], [9.037, 12.068, 7.206], [0.869, 11.285, 6.743], [3.788, 0.662, 4.04], [0.385, 13.727, 12.812], [4.945, 11.7, 7.87], [4.224, 1.205, 7.919], [1.546, 0.458, 6.396], [6.718, 3.564, 9.745], [8.459, 3.751, 2.603], [14.019, 2.163, 1.298], [7.591, 2.567, 7.845], [7.199, 13.597, 7.22], [11.953, 6.547, 13.053], [10.273, 5.987, 5.071], [8.972, 8.044, 12.347], [7.998, 0.751, 0.443], [10.979, 2.201, 4.495], [7.378, 13.677, 11.013], [11.808, 11.039, 3.552], [3.813, 13.592, 0.444], [0.128, 7.691, 8.053], [11.194, 7.693, 3.688], [2.536, 5.35, 0.776], [11.459, 9.756, 6.88], [5.091, 13.79, 11.382], [2.944, 6.192, 12.88], [2.228, 10.451, 13.42], [7.615, 6.243, 7.14], [3.349, 4.186, 5.437], [0.57, 12.686, 2.178], [8.286, 0.586, 5.502], [13.939, 0.223, 4.996], [11.409, 9.511, 10.556], [0.001, 4.045, 4.043], [7.562, 4.203, 6.035], [1.337, 7.064, 4.475], [5.93, 10.491, 12.192], [5.27, 2.827, 1.198], [8.387, 9.247, 4.473], [10.704, 4.069, 10.016], [12.662, 10.619, 13.898], [13.321, 10.827, 10.157], [3.141, 11.059, 3.58], [4.685, 5.073, 1.657], [5.602, 6.97, 10.981], [3.8, 9.9, 8.942], [9.265, 3.918, 13.169], [2.824, 4.654, 9.21], [13.307, 3.07, 7.647], [5.316, 6.428, 7.614], [7.767, 9.059, 9.031], [8.582, 11.399, 14.078], [12.583, 3.883, 0.616], [10.692, 13.708, 11.919], [11.687, 1.49, 12.442], [7.154, 4.842, 13.237], [6.489, 12.298, 2.956], [0.31, 8.739, 1.835], [0.037, 3.801, 11.75], [0.441, 7.442, 10.347], [5.516, 8.472, 2.19], [10.99, 6.275, 9.208], [11.502, 13.601, 1.295], [3.708, 2.38, 11.861]]}}, "run_times": ["melt and quench on a learned NEP in LAMMPS, and an anneal on PET-MAD-S 1.6, 6 runs (97 to 103 atoms): 1,131 to 1,295 s each on 4 vCPUs (AMD EPYC).", "r²SCAN+rVV10 relaxation in VASP, 6 runs (97 to 103 atoms): 357 to 1,178 s each on 16 vCPUs (AMD EPYC, Intel Xeon).", "r²SCAN response to a field in VASP, 4 runs (97 to 103 atoms): 1,374 to 2,549 s each on 16 vCPUs (AMD EPYC).", "r²SCAN+rVV10 force constants in VASP, 4 runs (97 to 103 atoms): 821 to 908 s each on 16 vCPUs (AMD EPYC, Intel Xeon).", "r²SCAN+rVV10 elastic constants in VASP, 6 runs (97 to 103 atoms): 973 to 1,390 s each on 16 vCPUs (AMD EPYC, Intel Xeon).", "HSE06 levels in VASP, 4 runs (97 to 103 atoms): 171 to 252 s each on 16 vCPUs (AMD EPYC).", "r²SCAN optical spectrum in VASP, 4 runs (97 to 103 atoms): 403 to 801 s each on 16 vCPUs (AMD EPYC, Intel Xeon)."]}